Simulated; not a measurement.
{"material": "amorphous SiO₂/largely crystalline HfO₂ with an oxide layer of 50% B and 50% Mg", "family": "dipole layers between amorphous silica and largely crystalline hafnia", "design": {"dopant": "Mg", "codopant": "B", "share": 50}, "added_cations_1e14_per_cm2": {"B": 3.63, "Mg": 3.63}, "method": "Learned potentials made this structure. NEP89 quenched the two films, and PET-MAD relaxed them, and then, with every mass set to 25 u, melted the middle of the stack at 5000 K, held it at 3200 K for 4.5 ps, cooled it to 1400 K in 9 ps and then to 100 K, and relaxed it. r²SCAN at 500 eV (PAW, Γ point, dipole correction) then relaxed it for up to 12 steps, towards 0.12 eV/Å. Atoms tagged 0 stayed where the potentials put them, and those tagged 2 moved as one body. The undoped stacks' and crystalline oxides' values were calculated beforehand in the DFT code, with the same PAW files. A threshold shift is the vacuum step of a blank, which is the same stack with a layer of HfO₂, less this stack's.", "check_against_measurements": "This method missed its check: for six elements, differences between mean shifts were 0.32 V off, where 0.25 was allowed and predicting no change gives 0.44. That supports a large change's direction, and not its size. The other quantities are unchecked.", "limits": "There is no silicon channel, gate metal or fixed charge, and the layer was put at the interface by hand. The potentials have no explicit long-range electrostatics. PET-MAD's energies favour large dipoles more than r²SCAN's do, so it probably exaggerates differences between layers. The slab's free faces can set its gap. The melt's height is fixed by an assumed volume for each oxide, which the added thickness mostly repeats.", "note": "This is one small glass. Its step scatters from glass to glass by 0.6 to 1.2 V, depending on the layer, so only the mean of many is a prediction. A state's shares are as the DFT code divides it among the atoms, and another division would give other shares.", "zero_of_the_shifts": "The blank only adds HfO₂ to HfO₂, which should shift nothing, yet its vacuum step lies 0.26 ± 0.05 V from that of the stack with no layer, for an unknown cause. So the zero of these shifts is unsure by about that much, and those from the blank were mostly more negative than the measured ones. This layer's mean shift is negative from the blank and positive from the stack with no layer, so the calculation doesn't show which way it moves a threshold.", "threshold_shift_of_all_cells_V": {"mean": -0.23, "standard_error": 0.079, "cells": 127, "mean_from_the_stack_with_no_layer": 0.039}, "r2SCAN": {"vacuum_step_hafnia_less_silica_eV": -1.54, "slab_gap_eV": 4.376, "highest_filled_state_shares": {"O": 0.93, "Si": 0.04, "Hf": 0.01, "Mg": 0.02, "B": 0.0}, "lowest_empty_state_shares": {"O": 0.39, "Si": 0.0, "Hf": 0.61, "Mg": 0.0, "B": 0.0}, "threshold_shift_V": -0.14, "largest_force_left_eV_per_angstrom": 0.107, "dopants": {"B": {"effective_coordination_number": 2.98, "oxygen_bond_angstrom": 1.376, "share_of_its_oxygens_on_Si": 0.27, "share_of_its_oxygens_on_Hf": 0.73}, "Mg": {"effective_coordination_number": 4.26, "oxygen_bond_angstrom": 2.032, "share_of_its_oxygens_on_Si": 0.53, "share_of_its_oxygens_on_Hf": 0.76}}, "Si_O_Si_bridges": 42, "oxygens_on_one_Si": 12, "O_O_bonds": 0}, "structure_from_the_learned_potentials": {"cell_angstrom": [10.5, 10.5, 28.0], "elements": "O O Si O O Si O Si Si O O O Si O O O O O O O O O O Si O O O O O Si Si O Si Si O O O O Si O O O O Si Si O Si Si Si O O Si Si O Si O O O Si O O O Si O Si O O Si O O O Si O O Hf O O O Hf O Hf O O O O O O Hf O O Hf O O O O O Hf O Hf O Hf O Hf O Hf Hf O Hf Hf Hf O Hf O O Hf O O Hf O Hf O Hf O O O O O O O O Hf Hf O Hf O O O O Hf O Hf O O O Mg O Mg O O B O B Mg Mg O O O O O O B B", "tags": "101110010000011110111100011001100101111000100010100000101101001000011010121221211211122112111121122211222212222121212122112212211112111222211212111111111111111111", "positions_angstrom": [[5.119, 5.271, 12.383], [4.267, 9.809, 8.627], [2.959, 1.029, 11.908], [9.231, 4.374, 13.538], [7.149, 2.854, 13.413], [1.011, 0.326, 6.58], [6.202, 9.382, 6.707], [7.554, 8.711, 13.041], [4.406, 6.244, 7.049], [1.91, 1.123, 5.478], [3.037, 5.492, 7.439], [6.726, 3.792, 5.019], [10.164, 8.204, 6.467], [1.158, 6.497, 9.783], [7.526, 8.714, 11.408], [3.394, 10.008, 12.394], [8.561, 3.488, 11.174], [7.624, 4.59, 7.437], [2.48, 8.88, 10.225], [8.968, 9.027, 13.659], [4.093, 2.067, 12.429], [2.758, 0.916, 10.265], [8.337, 10.475, 7.697], [10.288, 6.881, 9.009], [7.386, 8.302, 8.746], [2.003, 4.07, 9.239], [6.457, 6.547, 10.5], [5.408, 3.419, 7.301], [9.9, 5.67, 8.003], [3.063, 8.564, 11.721], [4.997, 6.294, 11.135], [10.489, 1.35, 7.285], [3.357, 1.663, 6.005], [2.219, 5.355, 10.212], [8.288, 2.269, 6.366], [9.534, 1.81, 13.032], [3.764, 5.876, 10.161], [3.618, 2.938, 15.43], [7.62, 7.653, 10.202], [9.252, 4.658, 5.515], [2.946, 2.609, 7.286], [0.332, 9.541, 5.854], [4.477, 7.724, 11.818], [2.288, 4.052, 7.614], [7.985, 3.82, 6.047], [8.599, 2.178, 9.001], [7.583, 2.578, 10.207], [4.647, 9.438, 7.086], [2.784, 10.146, 9.21], [0.233, 6.815, 5.832], [1.908, 10.267, 7.804], [6.268, 4.406, 8.29], [8.918, 1.454, 7.604], [4.84, 5.424, 5.683], [0.52, 1.843, 13.822], [10.433, 8.205, 8.081], [2.009, 7.643, 12.557], [6.47, 3.687, 9.69], [7.622, 9.087, 7.361], [9.116, 7.015, 10.125], [4.16, 0.255, 6.233], [5.475, 5.844, 8.257], [8.59, 3.132, 12.717], [4.175, 7.852, 6.839], [10.364, 5.351, 6.47], [8.543, 8.26, 6.308], [1.026, 4.237, 6.613], [1.946, 6.107, 13.093], [0.843, 3.428, 14.125], [4.233, 2.712, 5.089], [6.913, 1.413, 11.022], [5.255, 3.833, 5.704], [0.134, 2.536, 17.369], [6.636, 0.8, 22.921], [6.632, 2.445, 18.913], [6.639, 4.299, 22.931], [1.385, 0.798, 22.921], [0.327, 0.752, 19.362], [2.68, 9.54, 22.552], [7.743, 7.808, 18.528], [4.211, 4.308, 17.024], [9.406, 2.547, 21.162], [8.012, 1.005, 18.486], [2.772, 5.862, 17.334], [5.346, 6.064, 17.357], [9.078, 7.799, 22.973], [6.684, 6.046, 20.969], [7.121, 3.247, 15.455], [2.51, 9.143, 16.907], [6.681, 9.549, 20.964], [1.258, 6.089, 18.751], [5.553, 0.866, 19.324], [0.12, 7.764, 19.265], [3.164, 3.319, 18.287], [6.685, 2.556, 20.967], [6.577, 9.994, 13.6], [9.562, 0.965, 17.11], [1.433, 6.044, 20.969], [2.683, 2.543, 22.555], [6.637, 7.8, 22.922], [6.673, 9.592, 18.62], [3.608, 0.48, 15.81], [7.932, 9.546, 22.547], [4.153, 9.542, 21.162], [0.019, 0.797, 21.447], [7.933, 2.545, 22.551], [5.459, 1.452, 14.953], [7.933, 6.046, 22.554], [2.682, 6.041, 22.556], [0.018, 7.796, 21.448], [3.826, 7.793, 22.979], [5.226, 6.433, 14.172], [3.831, 4.292, 22.981], [4.747, 8.005, 15.396], [5.267, 7.794, 21.451], [8.187, 4.802, 18.49], [4.155, 6.044, 21.168], [1.305, 9.472, 18.757], [1.385, 7.793, 22.924], [0.022, 4.297, 21.452], [0.609, 4.302, 19.361], [5.687, 9.823, 15.528], [9.078, 0.794, 22.972], [9.404, 9.548, 21.156], [5.614, 4.285, 19.356], [3.826, 0.788, 22.974], [1.435, 2.553, 20.968], [0.567, 5.789, 13.874], [5.939, 3.016, 17.097], [5.015, 9.513, 17.504], [1.45, 2.486, 18.814], [5.272, 4.296, 21.455], [0.219, 0.865, 15.057], [4.01, 7.692, 17.619], [8.243, 1.598, 15.686], [4.158, 2.546, 21.168], [1.431, 9.544, 20.965], [9.081, 4.294, 22.975], [5.267, 0.794, 21.449], [5.356, 7.796, 19.307], [6.66, 6.094, 18.902], [1.388, 4.296, 22.929], [7.316, 9.687, 16.592], [9.406, 6.046, 21.165], [8.892, 0.289, 14.281], [1.588, 1.368, 12.709], [3.99, 3.836, 13.453], [8.492, 4.469, 16.208], [6.851, 7.349, 13.601], [8.973, 5.025, 17.36], [2.002, 5.042, 11.814], [2.846, 10.47, 16.866], [9.414, 7.857, 17.631], [5.976, 1.293, 12.689], [2.4, 0.684, 17.932], [3.209, 5.732, 14.038], [10.286, 9.58, 17.381], [2.59, 7.786, 19.028], [10.034, 5.943, 17.407], [5.564, 4.691, 15.045], [4.189, 1.712, 15.419], [0.043, 4.531, 13.885]]}, "structure_after_r2SCAN": {"cell_angstrom": [10.5, 10.5, 28.0], "elements": "O O Si O O Si O Si Si O O O Si O O O O O O O O O O Si O O O O O Si Si O Si Si O O O O Si O O O O Si Si O Si Si Si O O Si Si O Si O O O Si O O O Si O Si O O Si O O O Si O O Hf O O O Hf O Hf O O O O O O Hf O O Hf O O O O O Hf O Hf O Hf O Hf O Hf Hf O Hf Hf Hf O Hf O O Hf O O Hf O Hf O Hf O O O O O O O O Hf Hf O Hf O O O O Hf O Hf O O O Mg O Mg O O B O B Mg Mg O O O O O O B B", "tags": "101110010000011110111100011001100101111000100010100000101101001000011010121221211211122112111121122211222212222121212122112212211112111222211212111111111111111111", "positions_angstrom": [[5.108, 5.361, 12.343], [4.267, 9.809, 8.627], [2.944, 1.113, 11.863], [9.228, 4.5, 13.419], [7.131, 2.994, 13.289], [1.011, 0.326, 6.58], [6.202, 9.382, 6.707], [7.583, 8.812, 12.998], [4.406, 6.244, 7.049], [1.91, 1.123, 5.478], [3.037, 5.492, 7.439], [6.726, 3.792, 5.019], [10.164, 8.204, 6.467], [1.165, 6.527, 9.766], [7.583, 8.777, 11.371], [3.36, 10.096, 12.383], [8.566, 3.569, 11.077], [7.624, 4.59, 7.437], [2.476, 8.92, 10.222], [8.986, 9.136, 13.635], [4.079, 2.159, 12.351], [2.752, 0.958, 10.225], [8.337, 10.475, 7.697], [10.288, 6.881, 9.009], [7.386, 8.302, 8.746], [2.022, 4.092, 9.247], [6.449, 6.619, 10.497], [5.408, 3.419, 7.301], [9.9, 5.67, 8.003], [3.046, 8.642, 11.722], [4.984, 6.381, 11.105], [10.489, 1.35, 7.285], [3.357, 1.663, 6.005], [2.225, 5.396, 10.202], [8.288, 2.269, 6.366], [9.52, 1.927, 12.956], [3.748, 5.971, 10.138], [3.597, 3.092, 15.291], [7.642, 7.684, 10.201], [9.252, 4.658, 5.515], [2.946, 2.609, 7.286], [0.332, 9.541, 5.854], [4.467, 7.801, 11.829], [2.288, 4.052, 7.614], [7.985, 3.82, 6.047], [8.599, 2.178, 9.001], [7.582, 2.607, 10.178], [4.647, 9.438, 7.086], [2.786, 10.169, 9.199], [0.233, 6.815, 5.832], [1.908, 10.267, 7.804], [6.268, 4.406, 8.29], [8.918, 1.454, 7.604], [4.84, 5.424, 5.683], [0.5, 1.954, 13.75], [10.433, 8.205, 8.081], [1.987, 7.725, 12.542], [6.439, 3.69, 9.688], [7.622, 9.087, 7.361], [9.119, 7.01, 10.124], [4.16, 0.255, 6.233], [5.475, 5.844, 8.257], [8.586, 3.249, 12.624], [4.175, 7.852, 6.839], [10.364, 5.351, 6.47], [8.543, 8.26, 6.308], [1.026, 4.237, 6.613], [1.936, 6.193, 13.082], [0.802, 3.53, 14.094], [4.233, 2.712, 5.089], [6.946, 1.434, 11.001], [5.255, 3.833, 5.704], [0.041, 2.801, 17.189], [6.568, 1.015, 22.709], [6.592, 2.628, 18.724], [6.572, 4.514, 22.718], [1.317, 1.012, 22.709], [0.243, 0.966, 19.131], [2.613, 9.755, 22.34], [7.69, 8.009, 18.354], [4.207, 4.49, 16.894], [9.338, 2.762, 20.95], [7.947, 1.169, 18.321], [2.76, 6.05, 17.2], [5.337, 6.29, 17.102], [9.01, 8.014, 22.761], [6.616, 6.261, 20.757], [7.105, 3.423, 15.308], [2.446, 9.328, 16.715], [6.613, 9.764, 20.752], [1.198, 6.298, 18.551], [5.485, 1.076, 19.124], [0.054, 7.972, 19.062], [3.101, 3.492, 18.098], [6.618, 2.771, 20.755], [6.605, 10.115, 13.499], [9.553, 1.163, 16.981], [1.365, 6.258, 20.757], [2.615, 2.758, 22.343], [6.569, 8.015, 22.71], [6.622, 9.798, 18.423], [3.53, 0.638, 15.579], [7.865, 9.761, 22.335], [4.085, 9.757, 20.95], [-0.049, 1.012, 21.235], [7.866, 2.76, 22.339], [5.426, 1.592, 14.802], [7.866, 6.261, 22.342], [2.614, 6.256, 22.344], [-0.05, 8.011, 21.236], [3.758, 8.008, 22.767], [5.207, 6.576, 14.107], [3.763, 4.507, 22.769], [4.656, 8.194, 15.23], [5.199, 8.009, 21.239], [8.14, 5.003, 18.31], [4.088, 6.259, 20.956], [1.244, 9.666, 18.546], [1.317, 8.008, 22.712], [-0.046, 4.512, 21.24], [0.542, 4.52, 19.16], [5.619, 9.985, 15.373], [9.01, 1.009, 22.76], [9.337, 9.762, 20.944], [5.518, 4.502, 19.114], [3.758, 1.003, 22.762], [1.368, 2.768, 20.756], [0.556, 5.888, 13.856], [5.911, 3.17, 16.926], [4.95, 9.727, 17.329], [1.379, 2.707, 18.608], [5.204, 4.511, 21.243], [0.188, 0.986, 14.987], [3.945, 7.885, 17.426], [8.215, 1.776, 15.571], [4.09, 2.761, 20.956], [1.364, 9.759, 20.753], [9.013, 4.51, 22.763], [5.199, 1.009, 21.237], [5.285, 7.977, 19.101], [6.606, 6.304, 18.689], [1.321, 4.511, 22.717], [7.262, 9.851, 16.415], [9.338, 6.261, 20.953], [8.84, 0.414, 14.205], [1.57, 1.487, 12.639], [4.004, 3.956, 13.371], [8.464, 4.667, 16.028], [6.857, 7.468, 13.566], [8.934, 5.22, 17.183], [2.01, 5.11, 11.811], [2.746, 10.659, 16.628], [9.34, 8.052, 17.413], [5.962, 1.406, 12.623], [2.272, 0.904, 17.661], [3.204, 5.839, 14.016], [10.225, 9.757, 17.192], [2.522, 8.005, 18.834], [9.987, 6.146, 17.222], [5.534, 4.802, 14.915], [4.146, 1.864, 15.244], [0.021, 4.636, 13.832]]}, "run_times": ["melt and quench of 2 cells with the learned potential PET-MAD, 64 runs (162 atoms): 2,674 to 4,575 s each on 4 vCPUs (AMD EPYC, Intel Xeon).", "r²SCAN relaxation, 128 runs (162 atoms): 99 to 1,332 s each on 16 vCPUs (AMD EPYC, Intel Xeon).", "HSE06 single point, 4 runs (162 atoms): 365 to 832 s each on 16 vCPUs (AMD EPYC, Intel Xeon)."]}